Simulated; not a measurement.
{"formula": "P2S7", "space_group": "P2_1/c", "property": "electronic permittivity and Born charges", "method": {"name": "HSE06 perturbation theory, with the ions held, on the structure from r²SCAN+rVV10", "program": "dft", "known_error": "In our tests of HSE06 on 19 crystals without moments, the electronic permittivity was typically 2% from the measured one, and at worst 35% too low."}, "notes": ["The indices and the reflectance, at normal incidence, hold well below the gap and above the vibrations, and the polarisability is by Clausius and Mossotti's relation. A single permittivity is a mean over directions, and the single index and the reflectance follow from the mean electronic permittivity. The principal indices are listed lowest first, and the birefringence is their spread.", "Tensors have x along a and y in the plane of a and b, and a Born tensor is that of the atom at its site's listed position, with a row for each direction of the field. An element's sites are numbered in the structure's order.", "The structure's stability wasn't tested in HSE06.", "The remaining notes are on the crystal's structure and ground state.", "The gap in r²SCAN+rVV10 is typically 20 to 30% too narrow, by our tests."], "caution": "Some of these results are doubtful; see the notes after them.", "structure": {"cell": {"a": 6.506, "b": 10.755, "c": 12.64, "beta": 93.64}, "sites": [["P", "4e", 0.02, 0.1824, 0.1005], ["P", "4e", 0.3432, 0.7059, 0.8197], ["S", "4e", 0.0325, 0.6461, 0.8224], ["S", "4e", 0.0766, 0.2204, 0.9414], ["S", "4e", 0.1533, 0.6571, 0.1058], ["S", "4e", 0.2336, 0.0708, 0.1548], ["S", "4e", 0.2875, 0.6205, 0.3942], ["S", "4e", 0.404, 0.7404, 0.6605], ["S", "4e", 0.4476, 0.0969, 0.6187]], "relaxed_in": "r²SCAN+rVV10", "starting_structure": "a calculated one from the Materials Project"}, "values": {"electronic_permittivity": 4.64, "refractive_index": 2.15, "principal_refractive_indices": [1.995, 2.131, 2.321], "birefringence": 0.326, "reflectance_below_the_gap": 0.134, "electronic_polarisability_Å3_per_formula_unit": 28.9, "electronic_permittivity_tensor": [[5.17, 0, 0.37], [0, 3.98, 0], [0.37, 0, 4.76]], "born_charges_e": [{"site": "P1", "mean": 2.51, "tensor": [[2.98, -1.48, 0.34], [-1.47, 1.86, -0.08], [-0.7, 0.01, 2.7]]}, {"site": "P2", "mean": 2.56, "tensor": [[3.17, -1.5, 0.57], [-1.14, 1.79, -0.08], [-0.6, 0.08, 2.71]]}, {"site": "S1", "mean": -0.7, "tensor": [[-0.85, 0.5, 0.11], [0.39, -0.5, -0.05], [0.56, -0.32, -0.76]]}, {"site": "S2", "mean": -0.53, "tensor": [[-0.44, 0.28, 0.04], [0.11, -0.34, -0.11], [0.09, 0.27, -0.81]]}, {"site": "S3", "mean": 0.26, "tensor": [[0.47, -0.17, 0.12], [-0.07, 0.4, -0.02], [0.49, -0.1, -0.09]]}, {"site": "S4", "mean": -1.41, "tensor": [[-1.94, 0.94, -0.57], [0.72, -1.19, 0.42], [-0.18, 0.42, -1.1]]}, {"site": "S5", "mean": -0.79, "tensor": [[-0.83, -0.56, 0.14], [-0.47, -0.75, 0.21], [0.62, 0.41, -0.79]]}, {"site": "S6", "mean": -0.54, "tensor": [[-0.43, 0.17, 0.01], [0.07, -0.36, -0.08], [0.04, 0.18, -0.82]]}, {"site": "S7", "mean": -1.36, "tensor": [[-2.11, -0.97, -0.75], [-0.66, -0.92, -0.32], [-0.32, -0.31, -1.04]]}]}, "ground_state": {"method": "r²SCAN+rVV10", "program": "dft", "energy_above_hull_meV_per_atom": 0, "magnetic_order": "none"}, "notes_on_the_results": {"notes": ["Those differ slightly, which adds to the error of any difference between the runs, and can by itself fail a check.", "The field's k-mesh was a little too coarse. So HSE06's response is corrected by two thirds of the change that r²SCAN shows from that mesh to a converged one, since HSE06's electronic permittivity changed by about that share in our tests. Uncorrected, the mean electronic permittivity is 4.53."]}, "run_times": {"this_property": ["HSE06 single point (36 atoms, 6 k-points): 31 s on 16 vCPUs (AMD EPYC).", "HSE06 DFPT permittivity and Born charges with their ground state (36 atoms, 6 k-points): 23 min on 32 vCPUs (AMD EPYC).", "r²SCAN DFPT permittivity and Born charges with their ground state (36 atoms, 6 k-points): 1.9 min on 16 vCPUs (AMD EPYC).", "r²SCAN DFPT permittivity and Born charges with their ground state (36 atoms, 24 k-points, further k-points of its own for the field's response): 60 s on 16 vCPUs (AMD EPYC).", "Together these used 13 vCPU-hours."]}}